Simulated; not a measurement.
{"formula": "RbAg3Cd(CN)6", "space_group": "P312", "property": "effective masses", "method": {"name": "r²SCAN without spin–orbit coupling or phonons, as the bare bands' conductivity masses, averaged over each edge's carriers at 300 K", "program": "The DFT code and BoltzTraP2 26.3.1", "known_error": "In our tests against HSE06 with spin–orbit coupling, r²SCAN's mean masses were 8% off for the electrons of 12 semiconductors and 13% off for the holes of nine, which were mostly too light."}, "notes": ["A carrier's mass is the harmonic mean over directions.", "The distance to the next band is the least at one k-point, among the states within 0.1 eV of the edge.", "Spin–orbit coupling splits a degenerate valence top, and can make the holes' density-of-states mass lighter.", "The remaining notes are on the crystal's structure and ground state.", "The gap in r²SCAN is typically 20 to 30% too narrow, by our tests."], "structure": {"cell": {"a": 7.054, "c": 8.305}, "sites": [["Rb", "1a", 0, 0, 0], ["Ag", "3k", 0.8179, 0.1821, 0.5], ["Cd", "1c", "1/3", "2/3", 0], ["C", "6l", 0.3496, 0.0219, 0.7085], ["N", "6l", 0.0708, 0.4073, 0.8271]], "relaxed_in": "r²SCAN", "starting_structure": "a calculated one from the Materials Project"}, "values": {"electron_mass_mₑ": 0.7, "electron_masses_by_direction_mₑ": {"in the ab plane": 0.52, "along c": 2.5}, "electron_density_of_states_mass_mₑ": 0.82, "effective_density_of_conduction_states_at_300_K_per_cm3": 1.8e+19, "conduction_bottom_at": "Γ", "distance_to_the_next_conduction_band_eV": 1.13, "hole_mass_mₑ": 2.0, "hole_masses_by_direction_mₑ": {"in the ab plane": 1.7, "along c": 3.1}, "hole_density_of_states_mass_mₑ": 3.0, "effective_density_of_valence_states_at_300_K_per_cm3": 1.3e+20, "valence_top_at": "Γ", "distance_to_the_next_valence_band_eV": 0.0}, "ground_state": {"method": "r²SCAN", "program": "dft", "energy_above_hull_meV_per_atom": 313, "magnetic_order": "none"}, "notes_on_the_results": {"notes": ["Two bands meet at the valence top, to within 5 meV."]}, "run_times": {"this_property": ["r²SCAN single point with band energies, 2 runs (17 atoms, 48 k-points): 13 s (bands at 1 k-point) and 23 s (bands at 27 k-points) on 4 vCPUs (AMD EPYC).", "r²SCAN single point with band energies, 4 runs (17 atoms, 48 k-points): from 14 s (bands at 76 k-points) to 36 s (bands at 320 k-points) on 16 vCPUs (AMD EPYC), summing to 1.7 min.", "BoltzTraP2, band interpolation and Boltzmann transport (17 atoms, 3 bands, 178 irreducible k-points): 4 s on 4 vCPUs (AMD EPYC).", "Together these used 30 vCPU-minutes."]}}